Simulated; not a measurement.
{"formula": "EuVO4", "space_group": "I4_1/amd", "property": "the gap and the moments in a hybrid functional", "method": {"name": "a hybrid functional, starting from the crystal as relaxed in r²SCAN", "program": "dft", "settings": {"hybrid": "B3LYP"}, "run_in": "B3LYP", "as_run": ["The DFT code calculated the crystal as relaxed in r²SCAN, with no atom moved and in its magnetic order, in B3LYP, which has 20% exact exchange at every range, with parameters fitted to molecules."], "in_general": "Bands and any moments are made self-consistent in the hybrid from the ground state's magnetic order, with atoms held and without spin–orbit coupling. The less a crystal screens, the more exact exchange it needs. In our tests against 125 nonmagnetic solids' measured gaps, HSE06 was mostly nearer where PBE0 gave under 5 eV, which averaged 0.5 too wide. PBE0 was nearer above. Beyond 6.5 eV both fell short. The DFT code gives the levels and the moments, and our own scripts find the band edges among them."}, "notes": ["The DFT code calculated the crystal as relaxed in r²SCAN, with no atom moved and in its magnetic order, in B3LYP, which has 20% exact exchange at every range, with parameters fitted to molecules."], "structure": {"origin_choice": 2, "cell": {"a": 7.247, "c": 6.36}, "sites": [["Eu", "4a", 0, 0.75, 0.125], ["V", "4b", 0, 0.25, 0.375], ["O", "16h", 0, 0.0685, 0.2036]], "relaxed_in": "r²SCAN", "starting_structure": "a calculated one from the Materials Project"}, "values": {"band_gap_by_B3LYP_in_eV": 3.45}, "notes_on_the_results": {"notes": ["Band gap (B3LYP): 3.45 eV, indirect, from Γ to a point near k = (0, 0, 0.4). Both edges belong to the majority spin. The least direct gap within one spin is 3.47 eV, at Γ. r²SCAN's own gap is 0.50 eV, from a point near k = (0, 0, 0.72) to a point near k = (0, 0, 0.44), and its least direct gap within one spin is 0.53 eV. Here k is in the reciprocal axes of the conventional cell.", "Moments in B3LYP: Eu 5.89 (5.93 before) μB, with a net moment of 6.00 μB per formula unit."]}, "run_times": {"this_calculation": ["B3LYP single point (12 atoms, 45 k-points, spin-polarised): 15 s on 16 vCPUs (AMD EPYC).", "B3LYP single point with band energies (12 atoms, 45 k-points, bands at 8 k-points, spin-polarised): 35 s on 16 vCPUs (Intel Xeon).", "Together these used 13 vCPU-minutes."]}}